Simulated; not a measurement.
{"material": "amorphous Si₀.₆Hf₀.₄O₁.₄₅N₀.₃₆ on GaN", "family": "amorphous insulators on GaN and silicon carbide", "design": {"channel": "GaN", "host": "Si", "guest": "Hf", "share": 0.4, "nitrogen": 0.2}, "what": "one periodic stack of amorphous Si₀.₆Hf₀.₄O₁.₄₅N₀.₃₆ and GaN(0001), with two interfaces", "formula": "Ga120Hf16H18N136O65Si24", "method": "Quenched from the melt with the learned potential PET-MAD, and partly relaxed in r²SCAN with the channel's inner planes held. The barriers use this stack's line-up, HSE06 edges for the channel, and dielectric-dependent PBE0 edges for the vibrating glass. The channel is two mirrored halves, whose backs are capped with hydrogen and face each other across a gap.", "check_against_measurements": {"summary": "Barriers for holes were compared with 18 photoemission values from three groups, mostly of simple oxides on GaN. A change of insulator within one group's values was 0.63 eV off, against 1.03 eV for predicting no change, but among the metal oxides alone it was hardly better than predicting no change. Barriers for electrons failed the same check (1.6 eV off, no better than no change), and oxynitrides, the interface's own dipole and the other properties are unchecked.", "properties": {"barrier for holes": {"bar": "missed, with an error in a change of 0.63 eV, where 0.5 was allowed and predicting no change gives 1.03", "least_change_taken_as_resolved": "0.65 eV"}}, "failed": {"barrier for electrons": "an error in a change of 1.63 eV, against a bar of 0.50 and 1.60 for predicting no change"}}, "known_limit": "Against 12 measured cases on GaN and SiC, ten of this method's conduction edges were within about 0.8 eV, as often high as low. MgO's was about 3 eV too low, and that of an oxide of Al and Ti 1.5 eV too high. So a change in the barrier for electrons between insulators was no better than predicting none.", "caveats": ["By our own rule, a cell is partly crystallised if its cations' strongest Bragg peak is over half a perfect crystal's. Glassy ones have 0.15 to 0.4 of it, and some lie between.", "The hybrid's gaps of these glasses can miss those of real films by about 2 eV either way. Silica's is 9.9 eV against a measured 8.9 (Afanas'ev and Stesmans, 2000), and MgO's barriers on GaN are 2.3 eV for holes and 0.1 for electrons, against a measured 1.2 and 2.8 (Supardan and colleagues, 2019)."], "against_photoemission": "This very pair wasn't compared. In the check's SiO₂ on GaN, the barrier for holes is within 0.1 eV of the median of 2 series of measurements (whose values span 1.2 eV). Nitrogen moves the valence edge, and this design may miss by another amount.", "quench_ps": 13.8, "partly_crystallised": false, "strongest_bragg_peak_of_the_cations": 0.202, "barriers_ev": {"electrons": 2.613, "holes": 0.537}, "r2scan_gap_at_one_k_point_ev": 1.61, "largest_force_left_ev_angstrom": 0.098, "structure_from_learned_potential": {"lattice_angstrom": [[9.567, 5.524, 0.0], [-9.567, 5.524, 0.0], [0.0, 0.0, 46.157]], "sites_fractional": [["Ga", 0.0053, 0.4997, 0.6109], ["Ga", 0.1681, 0.8318, 0.6076], ["Ga", 0.9998, 0.9996, 0.6053], ["Ga", 0.1724, 0.3348, 0.6078], ["Ga", 0.3348, 0.6707, 0.6091], ["Ga", 0.3279, 0.1578, 0.6056], ["Ga", 0.5021, 0.4984, 0.6062], ["Ga", 0.6695, 0.8403, 0.6068], ["Ga", 0.502, 0.0043, 0.6108], ["Ga", 0.6667, 0.3295, 0.6107], ["Ga", 0.8349, 0.6684, 0.5997], ["Ga", 0.8411, 0.1683, 0.6083], ["N", 0.1646, 0.6654, 0.5942], ["N", 0.3338, 0.9957, 0.5936], ["N", 0.1673, 0.1679, 0.5927], ["N", 0.3365, 0.5041, 0.5943], ["N", 0.5007, 0.8376, 0.595], ["N", 0.4998, 0.3268, 0.5941], ["N", 0.6674, 0.6693, 0.5938], ["N", 0.8365, 0.0033, 0.592], ["N", 0.6723, 0.1668, 0.5953], ["N", 0.8344, 0.4988, 0.5955], ["N", 0.0035, 0.8331, 0.5922], ["N", 0.0051, 0.3359, 0.5947], ["Ga", 0.1661, 0.6661, 0.5521], ["Ga", 0.3341, 0.9991, 0.5515], ["Ga", 0.1669, 0.1677, 0.5509], ["Ga", 0.3331, 0.5009, 0.5519], ["Ga", 0.4993, 0.8344, 0.5523], ["Ga", 0.5004, 0.3319, 0.5517], ["Ga", 0.6651, 0.6674, 0.5506], ["Ga", 0.8337, 0.0012, 0.5508], ["Ga", 0.6673, 0.1659, 0.5526], ["Ga", 0.8336, 0.497, 0.5517], ["Ga", 0.0024, 0.8349, 0.55], ["Ga", 0.0004, 0.3334, 0.5521], ["N", 0.0, 0.5, 0.5377], ["N", 0.1667, 0.8333, 0.5377], ["N", 0.0, 0.0, 0.5377], ["N", 0.1667, 0.3333, 0.5377], ["N", 0.3333, 0.6667, 0.5377], ["N", 0.3333, 0.1667, 0.5377], ["N", 0.5, 0.5, 0.5377], ["N", 0.6667, 0.8333, 0.5377], ["N", 0.5, 0.0, 0.5377], ["N", 0.6667, 0.3333, 0.5377], ["N", 0.8333, 0.6667, 0.5377], ["N", 0.8333, 0.1667, 0.5377], ["Ga", 0.0, 0.5, 0.4953], ["Ga", 0.1667, 0.8333, 0.4953], ["Ga", 0.0, 0.0, 0.4953], ["Ga", 0.1667, 0.3333, 0.4953], ["Ga", 0.3333, 0.6667, 0.4953], ["Ga", 0.3333, 0.1667, 0.4953], ["Ga", 0.5, 0.5, 0.4953], ["Ga", 0.6667, 0.8333, 0.4953], ["Ga", 0.5, 0.0, 0.4953], ["Ga", 0.6667, 0.3333, 0.4953], ["Ga", 0.8333, 0.6667, 0.4953], ["Ga", 0.8333, 0.1667, 0.4953], ["N", 0.1667, 0.6667, 0.4815], ["N", 0.3333, 1.0, 0.4815], ["N", 0.1667, 0.1667, 0.4815], ["N", 0.3333, 0.5, 0.4815], ["N", 0.5, 0.8333, 0.4815], ["N", 0.5, 0.3333, 0.4815], ["N", 0.6667, 0.6667, 0.4815], ["N", 0.8333, 1.0, 0.4815], ["N", 0.6667, 0.1667, 0.4815], ["N", 0.8333, 0.5, 0.4815], ["N", 0.0, 0.8333, 0.4815], ["N", 1.0, 0.3333, 0.4815], ["Ga", 0.1667, 0.6667, 0.4391], ["Ga", 0.3333, 1.0, 0.4391], ["Ga", 0.1667, 0.1667, 0.4391], ["Ga", 0.3333, 0.5, 0.4391], ["Ga", 0.5, 0.8333, 0.4391], ["Ga", 0.5, 0.3333, 0.4391], ["Ga", 0.6667, 0.6667, 0.4391], ["Ga", 0.8333, 1.0, 0.4391], ["Ga", 0.6667, 0.1667, 0.4391], ["Ga", 0.8333, 0.5, 0.4391], ["Ga", 0.0, 0.8333, 0.4391], ["Ga", 1.0, 0.3333, 0.4391], ["N", 0.0, 0.5, 0.4252], ["N", 0.1667, 0.8333, 0.4252], ["N", 0.0, 0.0, 0.4252], ["N", 0.1667, 0.3333, 0.4252], ["N", 0.3333, 0.6667, 0.4252], ["N", 0.3333, 0.1667, 0.4252], ["N", 0.5, 0.5, 0.4252], ["N", 0.6667, 0.8333, 0.4252], ["N", 0.5, 0.0, 0.4252], ["N", 0.6667, 0.3333, 0.4252], ["N", 0.8333, 0.6667, 0.4252], ["N", 0.8333, 0.1667, 0.4252], ["Ga", 0.0, 0.5, 0.3828], ["Ga", 0.1667, 0.8333, 0.3828], ["Ga", 0.0, 0.0, 0.3828], ["Ga", 0.1667, 0.3333, 0.3828], ["Ga", 0.3333, 0.6667, 0.3828], ["Ga", 0.3333, 0.1667, 0.3828], ["Ga", 0.5, 0.5, 0.3828], ["Ga", 0.6667, 0.8333, 0.3828], ["Ga", 0.5, 0.0, 0.3828], ["Ga", 0.6667, 0.3333, 0.3828], ["Ga", 0.8333, 0.6667, 0.3828], ["Ga", 0.8333, 0.1667, 0.3828], ["N", 0.1667, 0.6667, 0.3689], ["N", 0.3333, 1.0, 0.3689], ["N", 0.1667, 0.1667, 0.3689], ["N", 0.3333, 0.5, 0.3689], ["N", 0.5, 0.8333, 0.3689], ["N", 0.5, 0.3333, 0.3689], ["N", 0.6667, 0.6667, 0.3689], ["N", 0.8333, 1.0, 0.3689], ["N", 0.6667, 0.1667, 0.3689], ["N", 0.8333, 0.5, 0.3689], ["N", 0.0, 0.8333, 0.3689], ["N", 1.0, 0.3333, 0.3689], ["H", 0.3333, 1.0, 0.3468], ["H", 0.1667, 0.1667, 0.3468], ["H", 0.3333, 0.5, 0.3468], ["H", 0.5, 0.8333, 0.3468], ["H", 0.6667, 0.6667, 0.3468], ["H", 0.6667, 0.1667, 0.3468], ["H", 0.8333, 0.5, 0.3468], ["H", 0.0, 0.8333, 0.3468], ["H", 1.0, 0.3333, 0.3468], ["Ga", 0.0068, 0.5079, 0.9973], ["Ga", 0.172, 0.8419, 0.0017], ["Ga", 0.0001, 0.0021, 0.0001], ["Ga", 0.1623, 0.3512, 0.0016], ["Ga", 0.3355, 0.6789, 0.9946], ["Ga", 0.3296, 0.1754, 0.9975], ["Ga", 0.4974, 0.503, 0.0009], ["Ga", 0.6668, 0.8379, 0.0069], ["Ga", 0.5058, 0.0174, 0.9997], ["Ga", 0.6664, 0.3414, 0.0021], ["Ga", 0.8328, 0.6663, 0.9975], ["Ga", 0.8339, 0.1787, 0.0009], ["N", 0.1731, 0.674, 0.0131], ["N", 0.3355, 0.011, 0.0145], ["N", 0.1644, 0.1784, 0.0127], ["N", 0.3363, 0.5138, 0.0126], ["N", 0.5012, 0.8438, 0.0122], ["N", 0.4968, 0.3347, 0.0141], ["N", 0.6672, 0.6709, 0.0142], ["N", 0.8341, 0.007, 0.0131], ["N", 0.6688, 0.1763, 0.0155], ["N", 0.8343, 0.5043, 0.0137], ["N", 0.998, 0.8328, 0.0132], ["N", 0.9945, 0.3395, 0.0167], ["Ga", 0.1675, 0.6665, 0.0554], ["Ga", 0.3339, 0.002, 0.0562], ["Ga", 0.1674, 0.1688, 0.0556], ["Ga", 0.3338, 0.5027, 0.0556], ["Ga", 0.4972, 0.8338, 0.0561], ["Ga", 0.4991, 0.3322, 0.0563], ["Ga", 0.6674, 0.6656, 0.0568], ["Ga", 0.8354, 0.0028, 0.0568], ["Ga", 0.6671, 0.1678, 0.057], ["Ga", 0.8346, 0.5006, 0.0558], ["Ga", 0.9993, 0.8321, 0.0558], ["Ga", 0.9992, 0.3345, 0.0574], ["N", 0.0, 0.5, 0.0701], ["N", 0.1667, 0.8333, 0.0701], ["N", 0.0, 0.0, 0.0701], ["N", 0.1667, 0.3333, 0.0701], ["N", 0.3333, 0.6667, 0.0701], ["N", 0.3333, 0.1667, 0.0701], ["N", 0.5, 0.5, 0.0701], ["N", 0.6667, 0.8333, 0.0701], ["N", 0.5, 0.0, 0.0701], ["N", 0.6667, 0.3333, 0.0701], ["N", 0.8333, 0.6667, 0.0701], ["N", 0.8333, 0.1667, 0.0701], ["Ga", 0.0, 0.5, 0.1125], ["Ga", 0.1667, 0.8333, 0.1125], ["Ga", 0.0, 0.0, 0.1125], ["Ga", 0.1667, 0.3333, 0.1125], ["Ga", 0.3333, 0.6667, 0.1125], ["Ga", 0.3333, 0.1667, 0.1125], ["Ga", 0.5, 0.5, 0.1125], ["Ga", 0.6667, 0.8333, 0.1125], ["Ga", 0.5, 0.0, 0.1125], ["Ga", 0.6667, 0.3333, 0.1125], ["Ga", 0.8333, 0.6667, 0.1125], ["Ga", 0.8333, 0.1667, 0.1125], ["N", 0.1667, 0.6667, 0.1264], ["N", 0.3333, 1.0, 0.1264], ["N", 0.1667, 0.1667, 0.1264], ["N", 0.3333, 0.5, 0.1264], ["N", 0.5, 0.8333, 0.1264], ["N", 0.5, 0.3333, 0.1264], ["N", 0.6667, 0.6667, 0.1264], ["N", 0.8333, 1.0, 0.1264], ["N", 0.6667, 0.1667, 0.1264], ["N", 0.8333, 0.5, 0.1264], ["N", 0.0, 0.8333, 0.1264], ["N", 1.0, 0.3333, 0.1264], ["Ga", 0.1667, 0.6667, 0.1688], ["Ga", 0.3333, 1.0, 0.1688], ["Ga", 0.1667, 0.1667, 0.1688], ["Ga", 0.3333, 0.5, 0.1688], ["Ga", 0.5, 0.8333, 0.1688], ["Ga", 0.5, 0.3333, 0.1688], ["Ga", 0.6667, 0.6667, 0.1688], ["Ga", 0.8333, 1.0, 0.1688], ["Ga", 0.6667, 0.1667, 0.1688], ["Ga", 0.8333, 0.5, 0.1688], ["Ga", 0.0, 0.8333, 0.1688], ["Ga", 1.0, 0.3333, 0.1688], ["N", 0.0, 0.5, 0.1827], ["N", 0.1667, 0.8333, 0.1827], ["N", 0.0, 0.0, 0.1827], ["N", 0.1667, 0.3333, 0.1827], ["N", 0.3333, 0.6667, 0.1827], ["N", 0.3333, 0.1667, 0.1827], ["N", 0.5, 0.5, 0.1827], ["N", 0.6667, 0.8333, 0.1827], ["N", 0.5, 0.0, 0.1827], ["N", 0.6667, 0.3333, 0.1827], ["N", 0.8333, 0.6667, 0.1827], ["N", 0.8333, 0.1667, 0.1827], ["Ga", 0.0, 0.5, 0.2251], ["Ga", 0.1667, 0.8333, 0.2251], ["Ga", 0.0, 0.0, 0.2251], ["Ga", 0.1667, 0.3333, 0.2251], ["Ga", 0.3333, 0.6667, 0.2251], ["Ga", 0.3333, 0.1667, 0.2251], ["Ga", 0.5, 0.5, 0.2251], ["Ga", 0.6667, 0.8333, 0.2251], ["Ga", 0.5, 0.0, 0.2251], ["Ga", 0.6667, 0.3333, 0.2251], ["Ga", 0.8333, 0.6667, 0.2251], ["Ga", 0.8333, 0.1667, 0.2251], ["N", 0.1667, 0.6667, 0.2389], ["N", 0.3333, 1.0, 0.2389], ["N", 0.1667, 0.1667, 0.2389], ["N", 0.3333, 0.5, 0.2389], ["N", 0.5, 0.8333, 0.2389], ["N", 0.5, 0.3333, 0.2389], ["N", 0.6667, 0.6667, 0.2389], ["N", 0.8333, 1.0, 0.2389], ["N", 0.6667, 0.1667, 0.2389], ["N", 0.8333, 0.5, 0.2389], ["N", 0.0, 0.8333, 0.2389], ["N", 1.0, 0.3333, 0.2389], ["H", 0.3333, 1.0, 0.261], ["H", 0.1667, 0.1667, 0.261], ["H", 0.3333, 0.5, 0.261], ["H", 0.5, 0.8333, 0.261], ["H", 0.6667, 0.6667, 0.261], ["H", 0.6667, 0.1667, 0.261], ["H", 0.8333, 0.5, 0.261], ["H", 0.0, 0.8333, 0.261], ["H", 1.0, 0.3333, 0.261], ["O", 0.8429, 0.383, 0.8669], ["O", 0.9147, 0.198, 0.8771], ["O", 0.4826, 0.2388, 0.6923], ["Si", 0.2758, 0.8613, 0.7947], ["Hf", 0.7652, 0.831, 0.8418], ["Si", 0.3549, 0.0003, 0.8793], ["O", 0.954, 0.0239, 0.7604], ["O", 0.4982, 0.4033, 0.813], ["Si", 0.4888, 0.2274, 0.7306], ["N", 0.678, 0.3238, 0.6513], ["N", 0.3298, 0.4942, 0.8113], ["O", 0.6702, 0.817, 0.7515], ["Hf", 0.8924, 0.1424, 0.7796], ["Hf", 0.5423, 0.9736, 0.8244], ["N", 0.3625, 0.9693, 0.9144], ["O", 0.0664, 0.2406, 0.7119], ["O", 0.6429, 0.1299, 0.6967], ["Si", 0.7094, 0.7002, 0.7453], ["O", 0.6422, 0.2097, 0.8293], ["N", 0.526, 0.0842, 0.9605], ["O", 0.225, 0.8802, 0.9618], ["O", 0.0872, 0.2281, 0.9418], ["O", 0.9716, 0.6364, 0.7512], ["N", 0.4212, 0.3164, 0.7476], ["Si", 0.2484, 0.5873, 0.8079], ["O", 0.384, 0.0637, 0.7342], ["O", 0.1579, 0.5694, 0.8366], ["Hf", 0.1858, 0.6871, 0.6759], ["Hf", 0.9171, 0.6538, 0.7921], ["Hf", 0.1117, 0.4316, 0.7457], ["O", 0.5074, 0.4746, 0.6449], ["O", 0.701, 0.8849, 0.6448], ["N", 0.121, 0.8007, 0.8121], ["Si", 0.0558, 0.9229, 0.8907], ["N", 0.835, 0.2248, 0.9611], ["O", 0.9944, 0.586, 0.9624], ["Si", 0.6848, 0.2156, 0.9467], ["Si", 0.6324, 0.9357, 0.7576], ["Hf", 0.0903, 0.9654, 0.8285], ["N", 0.1789, 0.9254, 0.867], ["O", 0.0089, 0.9818, 0.9613], ["O", 0.4958, 0.6804, 0.9036], ["Si", 0.877, 0.1319, 0.8452], ["Si", 0.3594, 0.0345, 0.9472], ["Hf", 0.3716, 0.3237, 0.6667], ["N", 0.2432, 0.1506, 0.8111], ["O", 0.1324, 0.0065, 0.6947], ["O", 0.5931, 0.6882, 0.8231], ["O", 0.841, 0.4751, 0.8137], ["O", 0.8929, 0.805, 0.8148], ["N", 0.1906, 0.6726, 0.9007], ["O", 0.2734, 0.1258, 0.6462], ["O", 0.8909, 0.1599, 0.6486], ["Si", 0.1315, 0.9811, 0.6602], ["Si", 0.005, 0.3152, 0.9468], ["O", 0.6128, 0.5084, 0.9125], ["O", 0.1525, 0.5176, 0.7031], ["Si", 0.5713, 0.5987, 0.8906], ["O", 0.3197, 0.4824, 0.7504], ["O", 0.2964, 0.8303, 0.7044], ["O", 0.997, 0.6721, 0.6921], ["O", 0.775, 0.6372, 0.9594], ["Si", 0.4257, 0.4559, 0.7307], ["Si", 0.802, 0.3403, 0.8329], ["O", 0.5005, 0.4747, 0.9624], ["Hf", 0.2981, 0.3239, 0.7855], ["Si", 0.8504, 0.9945, 0.6582], ["Si", 0.3521, 0.906, 0.7347], ["Hf", 0.0534, 0.3439, 0.6759], ["O", 0.712, 0.2182, 0.9112], ["O", 0.7499, 0.0733, 0.7388], ["O", 0.3565, 0.7275, 0.9554], ["O", 0.5786, 0.5887, 0.7264], ["O", 0.9901, 0.7833, 0.91], ["O", 0.646, 0.2628, 0.7404], ["Si", 0.4761, 0.5267, 0.8292], ["Si", 0.641, 0.4998, 0.9468], ["O", 0.9597, 0.9389, 0.8657], ["O", 0.7166, 0.7138, 0.8757], ["O", 0.9498, 0.0729, 0.823], ["O", 0.4288, 0.1578, 0.8667], ["O", 0.1275, 0.0635, 0.9096], ["Hf", 0.3906, 0.7768, 0.9144], ["O", 0.7201, 0.9938, 0.8499], ["N", 0.678, 0.994, 0.7916], ["O", 0.7656, 0.5107, 0.7106], ["O", 0.4865, 0.0485, 0.6487], ["O", 0.1182, 0.4333, 0.9688], ["O", 0.4729, 0.4967, 0.864], ["O", 0.7448, 0.6344, 0.7725], ["O", 0.1966, 0.3346, 0.6489], ["Hf", 0.1936, 0.7352, 0.859], ["O", 0.6715, 0.3618, 0.9555], ["O", 0.483, 0.8901, 0.7445], ["N", 0.9858, 0.9731, 0.6455], ["O", 0.8751, 0.3265, 0.7002], ["O", 0.8973, 0.3035, 0.7527], ["Hf", 0.4417, 0.2016, 0.8253], ["O", 0.9847, 0.3804, 0.9165], ["Si", 0.1332, 0.1082, 0.9433], ["Si", 0.8612, 0.2958, 0.8935], ["Hf", 0.0982, 0.7215, 0.9338], ["O", 0.8866, 0.2562, 0.8229], ["O", 0.317, 0.6961, 0.6471], ["Hf", 0.9966, 0.0359, 0.7191], ["O", 0.3541, 0.4179, 0.6992], ["O", 0.8431, 0.9834, 0.6928], ["O", 0.1538, 0.8501, 0.6485], ["O", 0.8581, 0.7727, 0.7252], ["O", 0.24, 0.8367, 0.7606], ["O", 0.151, 0.555, 0.7792], ["O", 0.1048, 0.2866, 0.7754], ["Hf", 0.8407, 0.4581, 0.6766], ["Si", 0.7553, 0.2183, 0.7256], ["N", 0.4083, 0.0217, 0.8042], ["Si", 0.5737, 0.1744, 0.6711], ["Si", 0.9046, 0.6511, 0.7214], ["N", 0.4016, 0.8837, 0.8629], ["N", 0.2986, 0.1471, 0.956], ["O", 0.3547, 0.7664, 0.805], ["N", 0.0152, 0.4917, 0.6519]]}, "structure_after_r2scan": {"lattice_angstrom": [[9.567, 5.524, 0.0], [-9.567, 5.524, 0.0], [0.0, 0.0, 46.157]], "sites_fractional": [["Ga", 0.0044, 0.4936, 0.6113], ["Ga", 0.1666, 0.8266, 0.6077], ["Ga", 0.9982, 0.9947, 0.6056], ["Ga", 0.1714, 0.3297, 0.6082], ["Ga", 0.3333, 0.6655, 0.6093], ["Ga", 0.3256, 0.1523, 0.6057], ["Ga", 0.501, 0.4942, 0.607], ["Ga", 0.6673, 0.8347, 0.6067], ["Ga", 0.5002, 0.9989, 0.6107], ["Ga", 0.664, 0.3231, 0.6111], ["Ga", 0.8344, 0.6646, 0.6007], ["Ga", 0.8398, 0.1626, 0.6088], ["N", 0.1633, 0.6607, 0.5943], ["N", 0.3324, 0.9913, 0.5936], ["N", 0.1658, 0.163, 0.5927], ["N", 0.3356, 0.4994, 0.5945], ["N", 0.499, 0.833, 0.5948], ["N", 0.4976, 0.3221, 0.5944], ["N", 0.6662, 0.6644, 0.5938], ["N", 0.835, 0.9985, 0.592], ["N", 0.6711, 0.1618, 0.5953], ["N", 0.8327, 0.494, 0.596], ["N", 0.0025, 0.8289, 0.5923], ["N", 0.004, 0.3301, 0.5947], ["Ga", 0.1659, 0.6656, 0.5523], ["Ga", 0.3338, 0.9986, 0.5516], ["Ga", 0.1667, 0.1672, 0.551], ["Ga", 0.333, 0.5003, 0.5521], ["Ga", 0.499, 0.8339, 0.5524], ["Ga", 0.5001, 0.3313, 0.552], ["Ga", 0.6651, 0.6668, 0.5508], ["Ga", 0.8336, 0.0009, 0.5509], ["Ga", 0.6671, 0.1652, 0.5528], ["Ga", 0.8335, 0.4966, 0.552], ["Ga", 0.0021, 0.8343, 0.5503], ["Ga", 0.0005, 0.3327, 0.5523], ["N", 0.0, 0.5, 0.5377], ["N", 0.1667, 0.8333, 0.5377], ["N", 0.0, 0.0, 0.5377], ["N", 0.1667, 0.3333, 0.5377], ["N", 0.3333, 0.6667, 0.5377], ["N", 0.3333, 0.1667, 0.5377], ["N", 0.5, 0.5, 0.5377], ["N", 0.6667, 0.8333, 0.5377], ["N", 0.5, 0.0, 0.5377], ["N", 0.6667, 0.3333, 0.5377], ["N", 0.8333, 0.6667, 0.5377], ["N", 0.8333, 0.1667, 0.5377], ["Ga", 0.0, 0.5, 0.4953], ["Ga", 0.1667, 0.8333, 0.4953], ["Ga", 0.0, 0.0, 0.4953], ["Ga", 0.1667, 0.3333, 0.4953], ["Ga", 0.3333, 0.6667, 0.4953], ["Ga", 0.3333, 0.1667, 0.4953], ["Ga", 0.5, 0.5, 0.4953], ["Ga", 0.6667, 0.8333, 0.4953], ["Ga", 0.5, 0.0, 0.4953], ["Ga", 0.6667, 0.3333, 0.4953], ["Ga", 0.8333, 0.6667, 0.4953], ["Ga", 0.8333, 0.1667, 0.4953], ["N", 0.1667, 0.6667, 0.4815], ["N", 0.3333, 1.0, 0.4815], ["N", 0.1667, 0.1667, 0.4815], ["N", 0.3333, 0.5, 0.4815], ["N", 0.5, 0.8333, 0.4815], ["N", 0.5, 0.3333, 0.4815], ["N", 0.6667, 0.6667, 0.4815], ["N", 0.8333, 1.0, 0.4815], ["N", 0.6667, 0.1667, 0.4815], ["N", 0.8333, 0.5, 0.4815], ["N", 0.0, 0.8333, 0.4815], ["N", 1.0, 0.3333, 0.4815], ["Ga", 0.1667, 0.6667, 0.4391], ["Ga", 0.3333, 1.0, 0.4391], ["Ga", 0.1667, 0.1667, 0.4391], ["Ga", 0.3333, 0.5, 0.4391], ["Ga", 0.5, 0.8333, 0.4391], ["Ga", 0.5, 0.3333, 0.4391], ["Ga", 0.6667, 0.6667, 0.4391], ["Ga", 0.8333, 1.0, 0.4391], ["Ga", 0.6667, 0.1667, 0.4391], ["Ga", 0.8333, 0.5, 0.4391], ["Ga", 0.0, 0.8333, 0.4391], ["Ga", 1.0, 0.3333, 0.4391], ["N", 0.0, 0.5, 0.4252], ["N", 0.1667, 0.8333, 0.4252], ["N", 0.0, 0.0, 0.4252], ["N", 0.1667, 0.3333, 0.4252], ["N", 0.3333, 0.6667, 0.4252], ["N", 0.3333, 0.1667, 0.4252], ["N", 0.5, 0.5, 0.4252], ["N", 0.6667, 0.8333, 0.4252], ["N", 0.5, 0.0, 0.4252], ["N", 0.6667, 0.3333, 0.4252], ["N", 0.8333, 0.6667, 0.4252], ["N", 0.8333, 0.1667, 0.4252], ["Ga", 0.0, 0.5, 0.3828], ["Ga", 0.1667, 0.8333, 0.3828], ["Ga", 0.0, 0.0, 0.3828], ["Ga", 0.1667, 0.3333, 0.3828], ["Ga", 0.3333, 0.6667, 0.3828], ["Ga", 0.3333, 0.1667, 0.3828], ["Ga", 0.5, 0.5, 0.3828], ["Ga", 0.6667, 0.8333, 0.3828], ["Ga", 0.5, 0.0, 0.3828], ["Ga", 0.6667, 0.3333, 0.3828], ["Ga", 0.8333, 0.6667, 0.3828], ["Ga", 0.8333, 0.1667, 0.3828], ["N", 0.1667, 0.6667, 0.3689], ["N", 0.3333, 1.0, 0.3689], ["N", 0.1667, 0.1667, 0.3689], ["N", 0.3333, 0.5, 0.3689], ["N", 0.5, 0.8333, 0.3689], ["N", 0.5, 0.3333, 0.3689], ["N", 0.6667, 0.6667, 0.3689], ["N", 0.8333, 1.0, 0.3689], ["N", 0.6667, 0.1667, 0.3689], ["N", 0.8333, 0.5, 0.3689], ["N", 0.0, 0.8333, 0.3689], ["N", 1.0, 0.3333, 0.3689], ["H", 0.3333, 1.0, 0.3468], ["H", 0.1667, 0.1667, 0.3468], ["H", 0.3333, 0.5, 0.3468], ["H", 0.5, 0.8333, 0.3468], ["H", 0.6667, 0.6667, 0.3468], ["H", 0.6667, 0.1667, 0.3468], ["H", 0.8333, 0.5, 0.3468], ["H", 0.0, 0.8333, 0.3468], ["H", 1.0, 0.3333, 0.3468], ["Ga", 0.005, 0.5049, 0.9976], ["Ga", 0.1708, 0.8387, 0.0023], ["Ga", 0.0004, 0.9995, 0.0001], ["Ga", 0.1616, 0.3473, 0.0009], ["Ga", 0.3325, 0.6751, 0.994], ["Ga", 0.3288, 0.1714, 0.9969], ["Ga", 0.4974, 0.4999, 0.0004], ["Ga", 0.6667, 0.8357, 0.0066], ["Ga", 0.5041, 0.014, 0.9997], ["Ga", 0.6662, 0.3381, 0.0016], ["Ga", 0.8328, 0.6637, 0.9974], ["Ga", 0.8337, 0.1761, 0.001], ["N", 0.1722, 0.6707, 0.0134], ["N", 0.3356, 0.0092, 0.0148], ["N", 0.1646, 0.1761, 0.0125], ["N", 0.3357, 0.5109, 0.0122], ["N", 0.4998, 0.8401, 0.0118], ["N", 0.4965, 0.3318, 0.014], ["N", 0.6666, 0.6686, 0.014], ["N", 0.8344, 0.0048, 0.0133], ["N", 0.6682, 0.1734, 0.0154], ["N", 0.8334, 0.5016, 0.0138], ["N", 0.9973, 0.8305, 0.0135], ["N", 0.9951, 0.3381, 0.0166], ["Ga", 0.1674, 0.666, 0.0554], ["Ga", 0.334, 0.0022, 0.0562], ["Ga", 0.1677, 0.1689, 0.0553], ["Ga", 0.3337, 0.5024, 0.0552], ["Ga", 0.4968, 0.8334, 0.0557], ["Ga", 0.4989, 0.3317, 0.056], ["Ga", 0.6672, 0.6652, 0.0565], ["Ga", 0.8353, 0.0026, 0.0566], ["Ga", 0.667, 0.1679, 0.0568], ["Ga", 0.8343, 0.5003, 0.0557], ["Ga", 0.999, 0.8317, 0.0559], ["Ga", 0.9993, 0.3346, 0.0572], ["N", 0.0, 0.5, 0.0701], ["N", 0.1667, 0.8333, 0.0701], ["N", 0.0, 0.0, 0.0701], ["N", 0.1667, 0.3333, 0.0701], ["N", 0.3333, 0.6667, 0.0701], ["N", 0.3333, 0.1667, 0.0701], ["N", 0.5, 0.5, 0.0701], ["N", 0.6667, 0.8333, 0.0701], ["N", 0.5, 0.0, 0.0701], ["N", 0.6667, 0.3333, 0.0701], ["N", 0.8333, 0.6667, 0.0701], ["N", 0.8333, 0.1667, 0.0701], ["Ga", 0.0, 0.5, 0.1125], ["Ga", 0.1667, 0.8333, 0.1125], ["Ga", 0.0, 0.0, 0.1125], ["Ga", 0.1667, 0.3333, 0.1125], ["Ga", 0.3333, 0.6667, 0.1125], ["Ga", 0.3333, 0.1667, 0.1125], ["Ga", 0.5, 0.5, 0.1125], ["Ga", 0.6667, 0.8333, 0.1125], ["Ga", 0.5, 0.0, 0.1125], ["Ga", 0.6667, 0.3333, 0.1125], ["Ga", 0.8333, 0.6667, 0.1125], ["Ga", 0.8333, 0.1667, 0.1125], ["N", 0.1667, 0.6667, 0.1264], ["N", 0.3333, 1.0, 0.1264], ["N", 0.1667, 0.1667, 0.1264], ["N", 0.3333, 0.5, 0.1264], ["N", 0.5, 0.8333, 0.1264], ["N", 0.5, 0.3333, 0.1264], ["N", 0.6667, 0.6667, 0.1264], ["N", 0.8333, 1.0, 0.1264], ["N", 0.6667, 0.1667, 0.1264], ["N", 0.8333, 0.5, 0.1264], ["N", 0.0, 0.8333, 0.1264], ["N", 1.0, 0.3333, 0.1264], ["Ga", 0.1667, 0.6667, 0.1688], ["Ga", 0.3333, 1.0, 0.1688], ["Ga", 0.1667, 0.1667, 0.1688], ["Ga", 0.3333, 0.5, 0.1688], ["Ga", 0.5, 0.8333, 0.1688], ["Ga", 0.5, 0.3333, 0.1688], ["Ga", 0.6667, 0.6667, 0.1688], ["Ga", 0.8333, 1.0, 0.1688], ["Ga", 0.6667, 0.1667, 0.1688], ["Ga", 0.8333, 0.5, 0.1688], ["Ga", 0.0, 0.8333, 0.1688], ["Ga", 1.0, 0.3333, 0.1688], ["N", 0.0, 0.5, 0.1827], ["N", 0.1667, 0.8333, 0.1827], ["N", 0.0, 0.0, 0.1827], ["N", 0.1667, 0.3333, 0.1827], ["N", 0.3333, 0.6667, 0.1827], ["N", 0.3333, 0.1667, 0.1827], ["N", 0.5, 0.5, 0.1827], ["N", 0.6667, 0.8333, 0.1827], ["N", 0.5, 0.0, 0.1827], ["N", 0.6667, 0.3333, 0.1827], ["N", 0.8333, 0.6667, 0.1827], ["N", 0.8333, 0.1667, 0.1827], ["Ga", 0.0, 0.5, 0.2251], ["Ga", 0.1667, 0.8333, 0.2251], ["Ga", 0.0, 0.0, 0.2251], ["Ga", 0.1667, 0.3333, 0.2251], ["Ga", 0.3333, 0.6667, 0.2251], ["Ga", 0.3333, 0.1667, 0.2251], ["Ga", 0.5, 0.5, 0.2251], ["Ga", 0.6667, 0.8333, 0.2251], ["Ga", 0.5, 0.0, 0.2251], ["Ga", 0.6667, 0.3333, 0.2251], ["Ga", 0.8333, 0.6667, 0.2251], ["Ga", 0.8333, 0.1667, 0.2251], ["N", 0.1667, 0.6667, 0.2389], ["N", 0.3333, 1.0, 0.2389], ["N", 0.1667, 0.1667, 0.2389], ["N", 0.3333, 0.5, 0.2389], ["N", 0.5, 0.8333, 0.2389], ["N", 0.5, 0.3333, 0.2389], ["N", 0.6667, 0.6667, 0.2389], ["N", 0.8333, 1.0, 0.2389], ["N", 0.6667, 0.1667, 0.2389], ["N", 0.8333, 0.5, 0.2389], ["N", 0.0, 0.8333, 0.2389], ["N", 1.0, 0.3333, 0.2389], ["H", 0.3333, 1.0, 0.261], ["H", 0.1667, 0.1667, 0.261], ["H", 0.3333, 0.5, 0.261], ["H", 0.5, 0.8333, 0.261], ["H", 0.6667, 0.6667, 0.261], ["H", 0.6667, 0.1667, 0.261], ["H", 0.8333, 0.5, 0.261], ["H", 0.0, 0.8333, 0.261], ["H", 1.0, 0.3333, 0.261], ["O", 0.8355, 0.3629, 0.866], ["O", 0.9041, 0.1758, 0.8771], ["O", 0.4763, 0.2209, 0.6927], ["Si", 0.2669, 0.8374, 0.7952], ["Hf", 0.7606, 0.8087, 0.8412], ["Si", 0.3514, 0.9781, 0.8799], ["O", 0.951, 0.0054, 0.7601], ["O", 0.49, 0.3803, 0.8134], ["Si", 0.4853, 0.2096, 0.7308], ["N", 0.6707, 0.3107, 0.6516], ["N", 0.3202, 0.4699, 0.8123], ["O", 0.6681, 0.7985, 0.751], ["Hf", 0.8869, 0.1219, 0.7795], ["Hf", 0.5363, 0.9485, 0.8246], ["N", 0.3457, 0.9433, 0.9155], ["O", 0.0588, 0.2212, 0.712], ["O", 0.6393, 0.1163, 0.6966], ["Si", 0.7028, 0.6792, 0.7446], ["O", 0.6347, 0.1855, 0.8293], ["N", 0.5238, 0.0756, 0.9602], ["O", 0.2246, 0.8737, 0.9635], ["O", 0.0822, 0.213, 0.9396], ["O", 0.9698, 0.6223, 0.7507], ["N", 0.416, 0.2967, 0.7478], ["Si", 0.236, 0.56, 0.8087], ["O", 0.3847, 0.0456, 0.7355], ["O", 0.1427, 0.5389, 0.8371], ["Hf", 0.1818, 0.6715, 0.6763], ["Hf", 0.9086, 0.6302, 0.7916], ["Hf", 0.1077, 0.4119, 0.7461], ["O", 0.5058, 0.4695, 0.6456], ["O", 0.6975, 0.8719, 0.6447], ["N", 0.1112, 0.7744, 0.8121], ["Si", 0.0553, 0.9002, 0.8905], ["N", 0.8336, 0.2149, 0.9609], ["O", 0.0008, 0.5808, 0.9625], ["Si", 0.683, 0.2051, 0.9466], ["Si", 0.6267, 0.9144, 0.7573], ["Hf", 0.0846, 0.9409, 0.8281], ["N", 0.1777, 0.9024, 0.8666], ["O", 0.005, 0.9743, 0.9615], ["O", 0.498, 0.6586, 0.9045], ["Si", 0.8689, 0.1088, 0.8451], ["Si", 0.355, 0.0222, 0.9472], ["Hf", 0.3712, 0.313, 0.6665], ["N", 0.237, 0.1289, 0.8119], ["O", 0.1287, 0.9907, 0.6949], ["O", 0.5838, 0.6666, 0.8238], ["O", 0.8316, 0.4506, 0.8129], ["O", 0.8849, 0.7799, 0.8143], ["N", 0.1946, 0.6512, 0.8993], ["O", 0.2705, 0.1151, 0.6464], ["O", 0.8866, 0.1479, 0.6487], ["Si", 0.1285, 0.9699, 0.6603], ["Si", 0.0027, 0.3014, 0.9456], ["O", 0.6135, 0.4886, 0.9124], ["O", 0.1486, 0.502, 0.7031], ["Si", 0.5704, 0.5765, 0.8902], ["O", 0.3145, 0.463, 0.7509], ["O", 0.2899, 0.8148, 0.7046], ["O", 0.9922, 0.6566, 0.6916], ["O", 0.7731, 0.6273, 0.9598], ["Si", 0.4188, 0.4351, 0.7311], ["Si", 0.794, 0.3168, 0.8322], ["O", 0.5006, 0.4658, 0.9622], ["Hf", 0.2911, 0.3008, 0.7863], ["Si", 0.8459, 0.9822, 0.6583], ["Si", 0.3486, 0.8866, 0.7352], ["Hf", 0.0512, 0.3284, 0.6765], ["O", 0.7079, 0.2061, 0.9112], ["O", 0.7428, 0.0547, 0.739], ["O", 0.3427, 0.7159, 0.954], ["O", 0.5709, 0.5681, 0.7257], ["O", 0.998, 0.7655, 0.9112], ["O", 0.6434, 0.2472, 0.7406], ["Si", 0.4684, 0.5039, 0.8296], ["Si", 0.6414, 0.4894, 0.9468], ["O", 0.9552, 0.9115, 0.8658], ["O", 0.7143, 0.6902, 0.8749], ["O", 0.941, 0.0475, 0.8233], ["O", 0.4264, 0.1359, 0.8676], ["O", 0.1239, 0.0421, 0.9092], ["Hf", 0.3932, 0.7587, 0.912], ["O", 0.713, 0.9705, 0.85], ["N", 0.6713, 0.9706, 0.7916], ["O", 0.7624, 0.4929, 0.7108], ["O", 0.4817, 0.0342, 0.6489], ["O", 0.1172, 0.4181, 0.9675], ["O", 0.4682, 0.4731, 0.8643], ["O", 0.7375, 0.6115, 0.7715], ["O", 0.1946, 0.3227, 0.6488], ["Hf", 0.1953, 0.7139, 0.8582], ["O", 0.672, 0.3524, 0.9565], ["O", 0.4764, 0.8641, 0.7442], ["N", 0.9834, 0.9639, 0.6458], ["O", 0.8713, 0.3106, 0.7001], ["O", 0.8919, 0.2843, 0.7527], ["Hf", 0.4351, 0.1791, 0.8262], ["O", 0.9799, 0.3659, 0.9155], ["Si", 0.1292, 0.0944, 0.9422], ["Si", 0.8554, 0.2786, 0.8928], ["Hf", 0.1165, 0.7126, 0.9339], ["O", 0.8792, 0.2326, 0.8225], ["O", 0.3139, 0.6827, 0.6474], ["Hf", 0.9883, 0.0152, 0.7189], ["O", 0.3434, 0.394, 0.6998], ["O", 0.8355, 0.9682, 0.6927], ["O", 0.1495, 0.8388, 0.6484], ["O", 0.8524, 0.755, 0.7245], ["O", 0.2371, 0.8155, 0.761], ["O", 0.1425, 0.5325, 0.7797], ["O", 0.0986, 0.2668, 0.776], ["Hf", 0.8363, 0.4418, 0.6766], ["Si", 0.7521, 0.202, 0.7258], ["N", 0.3981, 0.9956, 0.8062], ["Si", 0.568, 0.16, 0.6713], ["Si", 0.901, 0.6352, 0.7211], ["N", 0.4054, 0.8633, 0.8654], ["N", 0.2946, 0.1365, 0.9556], ["O", 0.3424, 0.7411, 0.8076], ["N", 0.0117, 0.4774, 0.6521]]}, "definitions": "The barrier for holes is the channel's valence edge less the insulator's, and that for electrons is the insulator's conduction edge less the channel's. By our own rule, the glass's valence edge passes over one filled level for every 20 anions, which in oxides usually puts it 0.2 to 0.7 eV under the highest, and with nitrogen can put it further. Its conduction edge passes over up to as many empty levels that are spread over fewer than ten atoms.", "run_times": ["r²SCAN and HSE06 on the channel's crystal (4 atoms): 11 s on 16 vCPUs (Intel Xeon).", "melt, quench and vibrations of the glass with PET-MAD, 6 runs (113 atoms): 1,573 to 2,464 s each on 4 vCPUs (AMD EPYC, Intel Xeon).", "r²SCAN relaxation of the glass in the DFT code, 6 runs (113 atoms): 252 to 396 s each on 16 vCPUs (AMD EPYC).", "levels of the glass in the DFT code, once with HSE06 and twice with dielectric-dependent PBE0, 6 runs (113 atoms): 564 to 727 s each on 16 vCPUs (AMD EPYC, Intel Xeon).", "melt and quench of the insulator on the channel with PET-MAD, 10 runs (289 atoms): 620 to 1,483 s each on 16 vCPUs (AMD EPYC, Intel Xeon).", "r²SCAN relaxation of the stack in the DFT code, 10 runs (379 atoms): 554 to 1,099 s each on 16 vCPUs (AMD EPYC, Intel Xeon)."]}